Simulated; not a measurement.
{"film": "amorphous In–Ga oxide (In:Ga = 1:5)", "defect": "one added H", "method": "Plane-wave PAW DFT in VASP 6.6.1, with the potentials In_d, Ga_d_GW, Zn, O and H, at 450 eV, in a periodic amorphous cell of about 72 metal atoms, made self-consistent at the one k-point (¼, ¼, ¼). Each run begins with a rough one in PBEsol, which in a charged cell gives a BRMIX warning, as it starts from neutral atoms. Every run is a single point at a structure that r²SCAN relaxed in our DFT code, in a cell that a learned potential had quenched. A defect's structure is a minimum from a search about one site. It needn't be the lowest there, nor its charge the stable one. The cell has one defect for about 100 O, and a uniform background cancels any charge. Its O are matched to the perfect film's by the least movement, which also names any vacant site, and a distance from the defect is from the nearest of that site and its H. r²SCAN and LAK are meta-GGAs, and HSE06 is a screened hybrid. A shift is a core electron's binding energy, as XPS sees it, less its element's mean in the perfect cell. An initial-state shift has no hole, and is that of the depth of r²SCAN's 1s level, for the metals too. A shift with the hole comes from the cost in total energy of taking an electron from one atom's O 1s, In 3d, Ga 2p or Zn 2p shell and out of the cell, while the valence electrons relax, without spin, and the atoms and the other core electrons are held. That cost less the 1s level's depth is set against its mean over eight O, or two atoms of that metal, drawn at random from the perfect cell, and the difference is added to the initial-state shift. A defect's cell is aligned with the perfect one on the levels of the half of the atoms that lie furthest from the defect. The atoms described are any hydroxyl's O, the nearest metal to any H on metal and, where electrons are trapped, the nearby metal or pair of metals whose spheres gain most s electrons in r²SCAN. Beside an H, those must also match the metals that hold the electrons in our DFT code. If that leaves no O or no metal, the most changed one is added, which is that within 4 Å whose 1s level the defect moves most, up or down. In, Ga and Zn count as bonded to O within 2.65, 2.35 and 2.5 Å, and to H within 2.45, 2.2 and 2.25, and H to O within 1.3.", "film's_making": "The film is modelled by 8 cubic, periodic and stoichiometric cells of 180 atoms, with no surface and no hydrogen of their own. A learned potential cooled each from a melt, at 10 K/ps from 1,900 to 700 K, at no pressure. r²SCAN relaxed the cells to zero pressure, though a cube keeps a shear stress of about 1 GPa, and aged them: it put a vacancy (neutral, and +2) or a proton at each O, or a hydride beside each metal atom, relaxed, undid that and relaxed again, and kept any form that was over 0.04 eV lower with no O–O or metal–metal bond. A wider search can still find lower ones. A sputtered or ALD film isn't made so, and its structure may differ.", "known_errors": "An initial-state shift can have the wrong sign beside a defect: in our first 450 or so defects, r²SCAN's hole added 0.4 to 1.0 eV at a hydroxyl, and took 0.3 to 1.0 eV from a metal with trapped electrons, 0.2 ± 0.1 from a hydride's metal and 0.1 ± 0.2 from an O beside a vacancy. Beside a charged defect that was alone, with no free carriers, the shifts would be roughly 0.2 eV higher for each positive charge and lower for each negative one, which can be 100% of them, and that isn't added. The few drawn atoms leave the zero of the shifts with a hole unsure by about 0.04 eV, or 8% of a shift of 0.5 eV. In five defects' cells, a cutoff of 600 eV or four k-points moved r²SCAN's shifts by at most 0.01 eV, or 2% of their mean size. Between gases, such shifts were within about 5% of those of PySCF with all electrons, though each metal had only two or three gases. No larger cell was tried, and no second code has repeated a film.", "lab_check": "Against hydroxyls' measured O 1s shifts in eight crystalline hydroxides and oxyhydroxides, r²SCAN's were 14% (0.16 eV) off on average, mostly too small, which passes our bar of 25%. LAK's and HSE06's were 12% off. In amorphous InGaZnO₄, ZnGa₂O₄ and ZnAl₂O₄, seven separations of O 1s from a metal's line, less the same in that metal's own oxide, were 92% (0.23 eV) off in r²SCAN, which misses that bar, though the sources themselves scatter by 0.1 to 0.3 eV. The shifts of metal–metal bonds in GaSe and InSe had the right sign and were 33% too small, but are too few for a test. No shift at a vacancy or a hydride was checked.", "series": "XPS shifts: added H atoms in amorphous In–Ga oxide (In:Ga = 1:5)", "cell": {"name": "cell 7, site 94", "atoms_with_no_defect": "In12 Ga60 O108", "side_Å": 12.94, "film's_density_g/cm³": 5.5}, "charge": "−1", "hydrogen_is": "H on metal", "atoms_within_4_Å_of_the_defect_or_described_below,_by_their_numbers_in_this_cell,_xyz_in_Å": "H 180: 0.00 0.00 0.00; Ga 40: 0.67 0.21 -1.41; Ga 37: 0.38 -1.69 0.84; O 95: -1.11 1.12 1.63; O 178: 1.28 -1.69 -0.99; O 81: -0.35 1.91 -1.40; O 89: -1.53 -1.82 0.59; O 94: 1.29 -0.60 2.03; Ga 29: -1.25 2.29 0.22; O 164: 1.41 2.15 1.18; Ga 70: 0.58 1.13 2.62; O 93: -2.61 0.31 -1.47; Ga 71: -2.95 -0.76 0.00; O 116: 2.55 0.61 -1.61; O 153: -0.05 -0.15 -3.13; Ga 14: -1.89 0.05 -3.16; In 9: 3.05 2.12 -0.05; O 134: 1.28 -3.29 1.19; In 11: 3.44 -1.42 -0.71; Ga 43: -2.39 0.78 2.90; Ga 33: 0.91 -2.96 -2.33; O 159: 3.82 0.04 0.88; O 140: -3.55 -0.13 1.68; O 121: -3.09 2.52 0.05", "about_this_form": ["This form came from a search for H on metal, which usually isn't the lowest at this charge: in r²SCAN a hydroxyl beside a metal–metal bond is often lower."], "atoms": [{"line": "O 1s of atom 178", "is": "the most changed O within 4 Å", "neighbours_(and_how_many_O_each_metal_has)": "Ga at 1.88 Å (4 O), Ga at 2.04 Å (4 O), Ga at 2.04 Å (4 O), In at 2.19 Å (6 O)", "from_the_defect_Å": 2.34, "in_the_perfect_film": "Ga at 1.86 Å (4 O), Ga at 1.97 Å (4 O), Ga at 2.15 Å (5 O), In at 2.40 Å (6 O)", "moved_from_there_Å": 0.32, "initial-state_shift_in_r²SCAN_eV": 0.38, "of_which_the_change_from_the_perfect_film_eV": -0.72, "shift_with_the_hole_eV": {"r²SCAN": 0.23, "LAK": 0.22, "HSE06": 0.24}}, {"line": "Ga 2p of atom 40", "is": "the nearest metal to an H on metal", "neighbours": "O at 1.89, 1.94, 1.97 and 2.04 Å; H at 1.58 Å; nearest metal Ga at 2.96 Å", "from_the_defect_Å": 1.58, "in_the_perfect_film": "O at 1.85, 1.85, 1.86 and 1.89 Å; nearest metal Ga at 2.99 Å", "moved_from_there_Å": 0.28, "initial-state_shift_in_r²SCAN_eV": 0.22, "of_which_the_change_from_the_perfect_film_eV": -0.64, "shift_with_the_hole_eV": {"r²SCAN": 0.02, "LAK": 0.03, "HSE06": 0.0}}], "other_atoms_within_4_Å": {"columns": "the atom (and its neighbours), its distance from the defect in Å, its initial-state shift in r²SCAN, and the change in that from the perfect film, in eV", "rows": ["Ga 37 (4 O and 1 H, was 5 O) 1.93 0.20 -0.10", "O 95 (Ga3) 2.26 -0.10 -0.18", "O 81 (Ga3) 2.39 0.07 -0.70", "O 89 (Ga3) 2.45 0.05 -0.10", "O 94 (Ga3) 2.48 -0.50 -0.17", "Ga 29 (4 O) 2.62 -0.26 -0.18", "O 164 (In2Ga) 2.83 -0.91 0.00", "Ga 70 (6 O) 2.92 -0.70 -0.02", "O 93 (InGa2) 3.01 0.12 -0.14", "Ga 71 (4 O) 3.05 0.30 -0.03", "O 116 (In3Ga) 3.08 0.66 -0.28", "O 153 (Ga3) 3.13 0.53 -0.10", "Ga 14 (4 O) 3.68 0.56 -0.06", "In 9 (6 O) 3.71 -0.03 -0.09", "O 134 (Ga3) 3.72 -0.68 -0.13", "In 11 (6 O) 3.79 0.10 -0.15", "Ga 43 (5 O) 3.84 0.13 -0.04", "Ga 33 (4 O) 3.87 -0.13 -0.31", "O 159 (In2Ga2) 3.92 -0.17 -0.08", "O 140 (Ga3) 3.93 0.25 -0.01", "O 121 (InGa2) 3.99 -0.29 -0.11"]}, "initial-state_shifts_in_r²SCAN_of_the_cell's_108_O": {"mean_change_from_the_perfect_film_of_the_13_within_4_Å_eV": -0.21, "greatest_eV": {"here": 0.76, "at_the_same_sites_in_the_perfect_film": 1.1}, "number_over_+0.8_eV": {"here": 0, "at_the_same_sites_in_the_perfect_film": 4}}, "rough_addition_to_the_shifts_beside_the_defect_if_it_were_alone,_with_no_background_or_free_carriers,_as_a_point_charge_in_the_film's_calculated_static_permittivity_eV": -0.22, "mean_seconds_for_one_hole_on_16_vCPUs,_with_the_last_two_starting_from_r²SCAN's_orbitals": {"the start in PBEsol": 404, "r²SCAN": 574, "LAK": 651, "HSE06": 2914}, "run_times": ["r²SCAN ground state, with core levels and field gradients, in VASP, 2 runs (180 to 181 atoms): 568 to 639 s each on 16 vCPUs (Intel Xeon).", "single points with a core hole in r²SCAN, then LAK, then HSE06, in VASP, 2 runs (181 atoms): 3,571 to 5,518 s each on 16 vCPUs (AMD EPYC, Intel Xeon).", "LAK ground state, with core levels and field gradients, in VASP (181 atoms): 706 s on 16 vCPUs (Intel Xeon).", "HSE06 ground state, with core levels and field gradients, in VASP (181 atoms): 3,225 s on 16 vCPUs (AMD EPYC)."]}